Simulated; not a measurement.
{"material": "amorphous Ta₀.₆Ge₀.₄O₂.₃ on Ge", "family": "amorphous insulators on silicon, germanium and other cubic channels", "design": {"channel": "Ge", "host": "Ta", "guest": "Ge", "share": 0.4, "nitrogen": 0}, "what": "one periodic stack of amorphous Ta₀.₆Ge₀.₄O₂.₃ and Ge(001), with two interfaces", "formula": "Ta24Ge104O108", "method": "A stack is periodic, with two abrupt interfaces on Ge(001), and has no native oxide, interlayer, hydrogen or fixed charge. The insulator has just enough extra anions to take the electrons of the faces' cut bonds. The insulator was melted and quenched between the faces by the learned potential PET-MAD, with every mass set to 25 u, under restraints that keep the channel whole, its back bonds free of anions, the anions apart and the film unpolarised. Then r²SCAN relaxed it for up to about eight steps at one k-point, with the channel's inner planes held, and lined up the two sides by the potentials at their atoms. The insulator's edges are medians over 6 cells of the glass alone, which PET-MAD quenched and r²SCAN relaxed. They are from PBE0 with 1/ε∞ of exact exchange, in one snapshot of PET-MAD's zero-point and 300 K vibrations. The channel's edges are HSE06's at r²SCAN's lattice, with the valence edge raised as spin–orbit coupling raises r²SCAN's. The code is our DFT code, but for the channel's lattice and spin–orbit shift and the glass's ε∞, which are VASP's.", "check_against_measurements": {"summary": "This method failed its check, against internal photoemission from one group on 12 channels and photoemission from seven groups on silicon. Between channels, a change in the insulator's conduction edge over the channel's valence edge was 0.68 eV off (root mean square), where 0.5 was allowed and predicting no change gives 0.70. A change of insulator was 0.69 eV off for electrons, against 0.64, and 0.87 for holes, against 0.92. Without silica, both were about twice as far off as predicting no change. Against internal photoemission, the conduction edges of insulators other than silica lay 0.5 eV too low on silicon, on average, and 0.5 eV too high on germanium. Barriers for holes were 0.7 eV too high on average, and Al₂O₃'s and HfO₂'s on silicon 0.9 to 2.3 eV too high. Nine of the alloy channels weren't compared, SiGe among them. The channel's gap, which the barrier for electrons subtracts, is unchecked, as are the density, the permittivity and the bonds.", "properties": {}}, "caveats": ["The potential feels no long-range field, and it sets where the ions near the interface end up, and so the interface's dipole. Melting eight pairs again in r²SCAN moved their mean barriers by up to 0.7 eV, and the standard errors leave that out.", "A stack has a gap if r²SCAN gives it over 0.3 eV at its one k-point. The others are averaged in, and the mean is unsound if they are the majority.", "By our own rule, a cell is partly crystallised if its cations' strongest Bragg peak is over half a perfect crystal's. Glassy ones have 0.15 to 0.4 of it, and some lie between.", "The hybrid's gaps of these glasses can miss those of real films by about 2 eV either way. Silica's is 9.9 eV against a measured 8.9 (Afanas'ev and Stesmans, 2000)."], "this_stack": {"electron_barrier_ev": 1.442, "hole_barrier_ev": 4.198, "r2scan_gap_at_one_k_point_ev": 0.93}, "mean_of_all_stacks": {"electron_barrier_ev": 1.838, "hole_barrier_ev": 3.802, "percent_with_a_gap": 90.0}, "partly_crystallised": false, "strongest_bragg_peak_of_the_cations": 0.204, "mean_atom_of_the_channel_faces": {"bonds_to_insulator_anions": 2.062, "bonds_to_insulator_cations": 0.062, "bonds_along_the_face": 0.0, "share_with_under_four_bonds": 0.0}, "largest_force_left_ev_angstrom": 1.231, "quench_ps": 14.4, "structure_from_learned_potential": {"lattice_angstrom": [[11.361, 0.0, 0.0], [0.0, 11.361, 0.0], [0.0, 0.0, 34.123]], "sites_fractional": [["Ge", 0.9639, 0.9932, 0.4144], ["Ge", 0.2512, 0.2899, 0.4182], ["Ge", 0.9681, 0.4834, 0.4125], ["Ge", 0.2619, 0.7795, 0.4176], ["Ge", 0.4682, 0.9939, 0.419], ["Ge", 0.767, 0.2738, 0.4109], ["Ge", 0.4881, 0.4846, 0.4141], ["Ge", 0.7598, 0.7766, 0.4123], ["Ge", 0.1152, 0.3828, 0.3726], ["Ge", 0.3584, 0.1328, 0.3782], ["Ge", 0.1174, 0.883, 0.3765], ["Ge", 0.3712, 0.632, 0.3774], ["Ge", 0.6245, 0.3804, 0.3716], ["Ge", 0.8695, 0.1308, 0.3703], ["Ge", 0.6139, 0.8887, 0.3755], ["Ge", 0.866, 0.629, 0.373], ["Ge", 0.0026, 0.2497, 0.3318], ["Ge", 0.2463, 0.0026, 0.3344], ["Ge", 0.0007, 0.7507, 0.3341], ["Ge", 0.2502, 0.5046, 0.334], ["Ge", 0.4961, 0.2468, 0.3347], ["Ge", 0.7452, 0.0008, 0.3322], ["Ge", 0.4996, 0.7513, 0.3346], ["Ge", 0.7483, 0.5027, 0.3314], ["Ge", 0.125, 0.125, 0.2913], ["Ge", 0.375, 0.375, 0.2913], ["Ge", 0.125, 0.625, 0.2913], ["Ge", 0.375, 0.875, 0.2913], ["Ge", 0.625, 0.125, 0.2913], ["Ge", 0.875, 0.375, 0.2913], ["Ge", 0.625, 0.625, 0.2913], ["Ge", 0.875, 0.875, 0.2913], ["Ge", 0.0, 0.0, 0.2497], ["Ge", 0.25, 0.25, 0.2497], ["Ge", 0.0, 0.5, 0.2497], ["Ge", 0.25, 0.75, 0.2497], ["Ge", 0.5, 0.0, 0.2497], ["Ge", 0.75, 0.25, 0.2497], ["Ge", 0.5, 0.5, 0.2497], ["Ge", 0.75, 0.75, 0.2497], ["Ge", 0.125, 0.375, 0.2081], ["Ge", 0.375, 0.125, 0.2081], ["Ge", 0.125, 0.875, 0.2081], ["Ge", 0.375, 0.625, 0.2081], ["Ge", 0.625, 0.375, 0.2081], ["Ge", 0.875, 0.125, 0.2081], ["Ge", 0.625, 0.875, 0.2081], ["Ge", 0.875, 0.625, 0.2081], ["Ge", 0.0, 0.25, 0.1665], ["Ge", 0.25, 0.0, 0.1665], ["Ge", 0.0, 0.75, 0.1665], ["Ge", 0.25, 0.5, 0.1665], ["Ge", 0.5, 0.25, 0.1665], ["Ge", 0.75, 0.0, 0.1665], ["Ge", 0.5, 0.75, 0.1665], ["Ge", 0.75, 0.5, 0.1665], ["Ge", 0.125, 0.125, 0.1249], ["Ge", 0.375, 0.375, 0.1249], ["Ge", 0.125, 0.625, 0.1249], ["Ge", 0.375, 0.875, 0.1249], ["Ge", 0.625, 0.125, 0.1249], ["Ge", 0.875, 0.375, 0.1249], ["Ge", 0.625, 0.625, 0.1249], ["Ge", 0.875, 0.875, 0.1249], ["Ge", 0.0021, 0.9946, 0.082], ["Ge", 0.2498, 0.2545, 0.0828], ["Ge", 0.001, 0.4959, 0.0806], ["Ge", 0.2423, 0.757, 0.0853], ["Ge", 0.4988, 0.002, 0.082], ["Ge", 0.7536, 0.2516, 0.0822], ["Ge", 0.5028, 0.4969, 0.083], ["Ge", 0.7454, 0.7563, 0.0814], ["Ge", 0.1266, 0.3663, 0.0363], ["Ge", 0.3887, 0.1464, 0.0422], ["Ge", 0.1236, 0.8676, 0.0393], ["Ge", 0.3656, 0.6293, 0.0474], ["Ge", 0.6571, 0.4038, 0.0413], ["Ge", 0.877, 0.1196, 0.0402], ["Ge", 0.6174, 0.8774, 0.0372], ["Ge", 0.8773, 0.6331, 0.0419], ["Ge", 0.0375, 0.1976, 0.9969], ["Ge", 0.2592, 0.0121, 0.0073], ["Ge", 0.0126, 0.7194, 0.9894], ["Ge", 0.2402, 0.5211, 0.0007], ["Ge", 0.5388, 0.2691, 0.0023], ["Ge", 0.7159, 0.0361, 0.9984], ["Ge", 0.4992, 0.722, 0.0008], ["Ge", 0.7928, 0.5342, 0.983], ["O", 0.5028, 0.9537, 0.7045], ["O", 0.825, 0.4943, 0.7879], ["O", 0.8841, 0.1695, 0.7344], ["O", 0.2754, 0.0727, 0.8319], ["O", 0.7144, 0.7506, 0.7785], ["O", 0.1787, 0.8081, 0.6176], ["O", 0.1375, 0.515, 0.5173], ["Ta", 0.4467, 0.0944, 0.5854], ["O", 0.7869, 0.6107, 0.8502], ["O", 0.6702, 0.5135, 0.5308], ["Ta", 0.1312, 0.364, 0.6416], ["O", 0.1516, 0.665, 0.9029], ["O", 0.8292, 0.0627, 0.8875], ["O", 0.7983, 0.1526, 0.5122], ["Ge", 0.7588, 0.0803, 0.737], ["Ta", 0.3296, 0.8237, 0.6373], ["Ge", 0.7926, 0.863, 0.8021], ["O", 0.1865, 0.6579, 0.8085], ["O", 0.7364, 0.8883, 0.6282], ["O", 0.2232, 0.9076, 0.7773], ["O", 0.9084, 0.2939, 0.8091], ["O", 0.5556, 0.5048, 0.4598], ["O", 0.124, 0.2146, 0.8748], ["O", 0.7364, 0.7481, 0.5448], ["Ta", 0.1556, 0.152, 0.5655], ["Ta", 0.5144, 0.626, 0.6439], ["O", 0.1203, 0.7584, 0.5392], ["O", 0.6961, 0.9543, 0.4934], ["Ta", 0.4714, 0.605, 0.7537], ["Ge", 0.7299, 0.6067, 0.5657], ["O", 0.629, 0.5536, 0.7489], ["O", 0.3508, 0.5008, 0.739], ["O", 0.7667, 0.9987, 0.7795], ["O", 0.4761, 0.5358, 0.8075], ["O", 0.1161, 0.2342, 0.7521], ["O", 0.0609, 0.0013, 0.9037], ["O", 0.1236, 0.6097, 0.9826], ["O", 0.8918, 0.6473, 0.9565], ["Ge", 0.1585, 0.5179, 0.8273], ["Ta", 0.5309, 0.4353, 0.5112], ["O", 0.037, 0.1637, 0.528], ["O", 0.7285, 0.8915, 0.8475], ["Ta", 0.7023, 0.9385, 0.9011], ["O", 0.2613, 0.0516, 0.7272], ["O", 0.6282, 0.6171, 0.604], ["O", 0.8633, 0.6294, 0.7235], ["O", 0.5638, 0.0703, 0.6289], ["O", 0.0118, 0.5025, 0.8367], ["O", 0.2443, 0.4766, 0.8677], ["O", 0.0985, 0.4144, 0.9311], ["Ge", 0.9842, 0.7052, 0.7045], ["O", 0.9055, 0.3006, 0.8842], ["O", 0.3105, 0.5079, 0.9509], ["O", 0.5026, 0.5045, 0.8906], ["O", 0.3104, 0.2317, 0.7825], ["O", 0.8738, 0.4021, 0.9721], ["Ta", 0.1141, 0.8306, 0.9018], ["O", 0.5067, 0.059, 0.4635], ["O", 0.9394, 0.8197, 0.7955], ["O", 0.3659, 0.6634, 0.6227], ["O", 0.3029, 0.8439, 0.6901], ["O", 0.3716, 0.9586, 0.609], ["O", 0.4199, 0.7646, 0.7598], ["Ta", 0.5213, 0.5284, 0.9455], ["O", 0.1983, 0.7381, 0.4627], ["O", 0.6331, 0.1695, 0.7376], ["O", 0.5021, 0.6425, 0.6976], ["O", 0.2538, 0.4357, 0.6157], ["O", 0.8674, 0.8799, 0.4332], ["O", 0.8114, 0.6632, 0.647], ["O", 0.5547, 0.0855, 0.5459], ["Ta", 0.7976, 0.8208, 0.5001], ["Ge", 0.9464, 0.3861, 0.9267], ["Ge", 0.9302, 0.0799, 0.5037], ["O", 0.3067, 0.0961, 0.5528], ["O", 0.9438, 0.7737, 0.8884], ["Ge", 0.1958, 0.5241, 0.9148], ["O", 0.7057, 0.7787, 0.9139], ["O", 0.9194, 0.9324, 0.5177], ["O", 0.374, 0.9471, 0.9759], ["Ta", 0.8546, 0.4406, 0.8402], ["O", 0.1565, 0.1054, 0.9814], ["O", 0.3705, 0.8797, 0.4338], ["Ta", 0.9742, 0.1356, 0.8965], ["O", 0.4013, 0.2994, 0.8602], ["O", 0.5368, 0.9624, 0.9067], ["O", 0.9924, 0.0804, 0.456], ["O", 0.1167, 0.8519, 0.8458], ["O", 0.0442, 0.0767, 0.7946], ["O", 0.7557, 0.9751, 0.9528], ["O", 0.8879, 0.5032, 0.8982], ["O", 0.6926, 0.5448, 0.9405], ["O", 0.2807, 0.872, 0.905], ["O", 0.532, 0.2998, 0.798], ["O", 0.4102, 0.243, 0.6067], ["Ta", 0.828, 0.6686, 0.8997], ["Ge", 0.8614, 0.8113, 0.6395], ["O", 0.1874, 0.3026, 0.4656], ["O", 0.2097, 0.3053, 0.5482], ["Ta", 0.2849, 0.1852, 0.8702], ["Ge", 0.3887, 0.9607, 0.925], ["Ta", 0.1066, 0.7958, 0.7943], ["O", 0.4793, 0.4608, 0.645], ["O", 0.9774, 0.2127, 0.9471], ["Ge", 0.7661, 0.6117, 0.7629], ["O", 0.7148, 0.7341, 0.4592], ["O", 0.7374, 0.9995, 0.6944], ["Ge", 0.9232, 0.5686, 0.6296], ["Ge", 0.4047, 0.3961, 0.6062], ["O", 0.1, 0.9963, 0.5776], ["O", 0.941, 0.8409, 0.6822], ["O", 0.4038, 0.2828, 0.7208], ["O", 0.1308, 0.2154, 0.619], ["Ta", 0.612, 0.95, 0.6605], ["Ta", 0.4851, 0.1974, 0.7598], ["O", 0.5745, 0.2823, 0.5055], ["O", 0.9451, 0.7991, 0.5967], ["O", 0.0571, 0.8277, 0.9555], ["O", 0.1894, 0.4286, 0.7872], ["O", 0.8693, 0.3756, 0.4327], ["Ta", 0.2596, 0.3552, 0.7441], ["O", 0.0463, 0.561, 0.4478], ["O", 0.9298, 0.7082, 0.4949], ["O", 0.3859, 0.3673, 0.4183], ["O", 0.0877, 0.7336, 0.7397], ["O", 0.4701, 0.6947, 0.9493], ["O", 0.5653, 0.5748, 0.0015], ["O", 0.6838, 0.396, 0.8488], ["O", 0.5182, 0.8112, 0.6439], ["Ta", 0.086, 0.6577, 0.4937], ["O", 0.6936, 0.182, 0.4439], ["Ge", 0.9735, 0.2059, 0.7749], ["Ta", 0.3741, 0.9172, 0.7374], ["Ta", 0.522, 0.4153, 0.8425], ["O", 0.9799, 0.4213, 0.6314], ["O", 0.3427, 0.1067, 0.9135], ["Ta", 0.2068, 0.0911, 0.7781], ["O", 0.4641, 0.448, 0.564], ["Ge", 0.0825, 0.8442, 0.579], ["O", 0.6218, 0.1511, 0.9807], ["O", 0.3658, 0.4423, 0.4965], ["O", 0.1748, 0.3683, 0.6936], ["O", 0.8706, 0.5553, 0.5807], ["O", 0.0354, 0.6187, 0.6629], ["O", 0.5045, 0.3668, 0.9622], ["Ge", 0.2255, 0.3918, 0.5064], ["O", 0.4406, 0.0379, 0.7729], ["Ta", 0.6398, 0.1163, 0.4935]]}, "structure_after_r2scan": {"lattice_angstrom": [[11.361, 0.0, 0.0], [0.0, 11.361, 0.0], [0.0, 0.0, 34.123]], "sites_fractional": [["Ge", 0.9688, 0.9843, 0.4144], ["Ge", 0.2567, 0.283, 0.4178], ["Ge", 0.9718, 0.4742, 0.4127], ["Ge", 0.2695, 0.7736, 0.4164], ["Ge", 0.4724, 0.9847, 0.4185], ["Ge", 0.7736, 0.2652, 0.4107], ["Ge", 0.4919, 0.4787, 0.4151], ["Ge", 0.7647, 0.7689, 0.4119], ["Ge", 0.1193, 0.3769, 0.3728], ["Ge", 0.3635, 0.1265, 0.3788], ["Ge", 0.1226, 0.8776, 0.377], ["Ge", 0.3773, 0.6266, 0.3777], ["Ge", 0.6279, 0.3741, 0.3731], ["Ge", 0.8748, 0.1235, 0.3704], ["Ge", 0.6188, 0.883, 0.3761], ["Ge", 0.8711, 0.6233, 0.3737], ["Ge", 0.0026, 0.2482, 0.3312], ["Ge", 0.247, 0.0016, 0.334], ["Ge", 0.001, 0.7492, 0.3338], ["Ge", 0.2511, 0.5033, 0.3337], ["Ge", 0.4964, 0.2461, 0.3345], ["Ge", 0.7454, 0.9992, 0.3318], ["Ge", 0.5005, 0.7501, 0.334], ["Ge", 0.748, 0.5007, 0.3316], ["Ge", 0.125, 0.125, 0.2913], ["Ge", 0.375, 0.375, 0.2913], ["Ge", 0.125, 0.625, 0.2913], ["Ge", 0.375, 0.875, 0.2913], ["Ge", 0.625, 0.125, 0.2913], ["Ge", 0.875, 0.375, 0.2913], ["Ge", 0.625, 0.625, 0.2913], ["Ge", 0.875, 0.875, 0.2913], ["Ge", 0.0, 0.0, 0.2497], ["Ge", 0.25, 0.25, 0.2497], ["Ge", 0.0, 0.5, 0.2497], ["Ge", 0.25, 0.75, 0.2497], ["Ge", 0.5, 0.0, 0.2497], ["Ge", 0.75, 0.25, 0.2497], ["Ge", 0.5, 0.5, 0.2497], ["Ge", 0.75, 0.75, 0.2497], ["Ge", 0.125, 0.375, 0.2081], ["Ge", 0.375, 0.125, 0.2081], ["Ge", 0.125, 0.875, 0.2081], ["Ge", 0.375, 0.625, 0.2081], ["Ge", 0.625, 0.375, 0.2081], ["Ge", 0.875, 0.125, 0.2081], ["Ge", 0.625, 0.875, 0.2081], ["Ge", 0.875, 0.625, 0.2081], ["Ge", 0.0, 0.25, 0.1665], ["Ge", 0.25, 0.0, 0.1665], ["Ge", 0.0, 0.75, 0.1665], ["Ge", 0.25, 0.5, 0.1665], ["Ge", 0.5, 0.25, 0.1665], ["Ge", 0.75, 0.0, 0.1665], ["Ge", 0.5, 0.75, 0.1665], ["Ge", 0.75, 0.5, 0.1665], ["Ge", 0.125, 0.125, 0.1249], ["Ge", 0.375, 0.375, 0.1249], ["Ge", 0.125, 0.625, 0.1249], ["Ge", 0.375, 0.875, 0.1249], ["Ge", 0.625, 0.125, 0.1249], ["Ge", 0.875, 0.375, 0.1249], ["Ge", 0.625, 0.625, 0.1249], ["Ge", 0.875, 0.875, 0.1249], ["Ge", 0.0011, 0.9965, 0.0817], ["Ge", 0.247, 0.257, 0.0828], ["Ge", 0.9987, 0.4975, 0.08], ["Ge", 0.2442, 0.7541, 0.0857], ["Ge", 0.4983, 0.0029, 0.0823], ["Ge", 0.7594, 0.2464, 0.0827], ["Ge", 0.5044, 0.4978, 0.0831], ["Ge", 0.748, 0.7532, 0.0815], ["Ge", 0.1242, 0.3679, 0.0343], ["Ge", 0.3852, 0.1467, 0.043], ["Ge", 0.1292, 0.8727, 0.0408], ["Ge", 0.3667, 0.6277, 0.0469], ["Ge", 0.653, 0.3889, 0.0432], ["Ge", 0.8803, 0.1206, 0.0372], ["Ge", 0.6194, 0.8791, 0.0379], ["Ge", 0.8821, 0.6384, 0.0399], ["Ge", 0.0388, 0.1997, 0.9921], ["Ge", 0.2593, 0.015, 0.0076], ["Ge", 0.0239, 0.741, 0.9924], ["Ge", 0.2372, 0.5273, 0.0003], ["Ge", 0.533, 0.2631, 0.004], ["Ge", 0.7148, 0.0356, 0.9982], ["Ge", 0.5012, 0.7258, 0.0029], ["Ge", 0.7748, 0.5054, 0.9952], ["O", 0.5356, 0.9344, 0.7074], ["O", 0.8398, 0.4752, 0.7946], ["O", 0.9005, 0.1393, 0.7419], ["O", 0.2886, 0.0716, 0.8339], ["O", 0.721, 0.7135, 0.7815], ["O", 0.1928, 0.7889, 0.6191], ["O", 0.1599, 0.502, 0.518], ["Ta", 0.4578, 0.0779, 0.584], ["O", 0.7961, 0.6184, 0.8564], ["O", 0.6891, 0.4913, 0.5317], ["Ta", 0.1496, 0.3402, 0.6447], ["O", 0.1487, 0.68, 0.9039], ["O", 0.8179, 0.0725, 0.8864], ["O", 0.8092, 0.1368, 0.5143], ["Ge", 0.77, 0.0593, 0.7362], ["Ta", 0.3459, 0.8065, 0.6371], ["Ge", 0.7909, 0.8367, 0.803], ["O", 0.1603, 0.6532, 0.8055], ["O", 0.7485, 0.8683, 0.6272], ["O", 0.2637, 0.8871, 0.7786], ["O", 0.9422, 0.1963, 0.8252], ["O", 0.5586, 0.4949, 0.462], ["O", 0.136, 0.233, 0.8739], ["O", 0.7552, 0.7289, 0.5445], ["Ta", 0.1639, 0.1335, 0.567], ["Ta", 0.5364, 0.6107, 0.6435], ["O", 0.1359, 0.7382, 0.5399], ["O", 0.7095, 0.9392, 0.4939], ["Ta", 0.5029, 0.5899, 0.7531], ["Ge", 0.7497, 0.5875, 0.565], ["O", 0.6538, 0.518, 0.7484], ["O", 0.3741, 0.4937, 0.7395], ["O", 0.7565, 0.9542, 0.7719], ["O", 0.4964, 0.5325, 0.8081], ["O", 0.1318, 0.2029, 0.7642], ["O", 0.0515, 0.0174, 0.8927], ["O", 0.1247, 0.6222, 0.9837], ["O", 0.9, 0.6959, 0.9606], ["Ge", 0.1592, 0.5145, 0.8269], ["Ta", 0.5442, 0.4181, 0.5118], ["O", 0.0442, 0.1443, 0.5304], ["O", 0.7293, 0.8865, 0.8466], ["Ta", 0.7013, 0.9408, 0.9005], ["O", 0.2895, 0.0379, 0.7258], ["O", 0.6495, 0.6048, 0.6038], ["O", 0.8932, 0.605, 0.7276], ["O", 0.5713, 0.0536, 0.629], ["O", 0.0203, 0.4723, 0.8398], ["O", 0.2524, 0.4966, 0.8675], ["O", 0.1079, 0.4252, 0.9325], ["Ge", 0.999, 0.6969, 0.7051], ["O", 0.8955, 0.3215, 0.8869], ["O", 0.3116, 0.5206, 0.9513], ["O", 0.5154, 0.505, 0.8931], ["O", 0.3321, 0.2251, 0.7819], ["O", 0.8859, 0.4044, 0.9773], ["Ta", 0.1162, 0.8485, 0.9023], ["O", 0.5195, 0.0461, 0.463], ["O", 0.9397, 0.8022, 0.7977], ["O", 0.3841, 0.6462, 0.6245], ["O", 0.328, 0.8318, 0.6906], ["O", 0.3842, 0.9384, 0.6069], ["O", 0.4526, 0.749, 0.759], ["Ta", 0.5286, 0.5304, 0.9488], ["O", 0.2067, 0.7226, 0.4612], ["O", 0.653, 0.1573, 0.7407], ["O", 0.5399, 0.6273, 0.6975], ["O", 0.2725, 0.413, 0.6199], ["O", 0.8747, 0.8691, 0.434], ["O", 0.8278, 0.6412, 0.6493], ["O", 0.566, 0.0657, 0.5456], ["Ta", 0.8115, 0.8049, 0.4992], ["Ge", 0.9567, 0.3885, 0.9314], ["Ge", 0.9393, 0.0638, 0.5039], ["O", 0.3165, 0.0837, 0.5528], ["O", 0.9428, 0.7971, 0.8906], ["Ge", 0.1982, 0.5391, 0.9146], ["O", 0.704, 0.7804, 0.915], ["O", 0.9329, 0.9162, 0.5179], ["O", 0.3761, 0.9504, 0.9765], ["Ta", 0.8527, 0.4651, 0.8508], ["O", 0.1565, 0.1026, 0.9802], ["O", 0.3762, 0.8718, 0.4352], ["Ta", 0.9625, 0.1515, 0.8824], ["O", 0.4057, 0.3072, 0.861], ["O", 0.5366, 0.9675, 0.9063], ["O", 1.0, 0.0701, 0.4565], ["O", 0.1277, 0.8493, 0.8451], ["O", 0.078, 0.0046, 0.7853], ["O", 0.7532, 0.9769, 0.9519], ["O", 0.9086, 0.5236, 0.9063], ["O", 0.7006, 0.5323, 0.9472], ["O", 0.2807, 0.8909, 0.9048], ["O", 0.5497, 0.2913, 0.8019], ["O", 0.4304, 0.2298, 0.6053], ["Ta", 0.8428, 0.6864, 0.9093], ["Ge", 0.8719, 0.7902, 0.639], ["O", 0.1933, 0.2848, 0.4662], ["O", 0.2111, 0.2897, 0.5506], ["Ta", 0.2901, 0.1908, 0.8707], ["Ge", 0.3912, 0.9733, 0.9263], ["Ta", 0.1092, 0.807, 0.7935], ["O", 0.4983, 0.4463, 0.6456], ["O", 0.9861, 0.2239, 0.9416], ["Ge", 0.787, 0.5824, 0.7636], ["O", 0.7259, 0.7195, 0.4591], ["O", 0.7563, 0.0049, 0.689], ["Ge", 0.9435, 0.5528, 0.6309], ["Ge", 0.4234, 0.3828, 0.6063], ["O", 0.115, 0.9753, 0.5787], ["O", 0.9397, 0.8262, 0.6831], ["O", 0.4319, 0.2824, 0.7229], ["O", 0.1437, 0.1931, 0.6214], ["Ta", 0.6289, 0.9367, 0.6596], ["Ta", 0.506, 0.1931, 0.7623], ["O", 0.5904, 0.2659, 0.5073], ["O", 0.961, 0.7775, 0.5977], ["O", 0.0735, 0.8497, 0.9561], ["O", 0.2077, 0.4257, 0.7875], ["O", 0.8742, 0.3666, 0.4332], ["Ta", 0.2832, 0.3496, 0.7459], ["O", 0.0545, 0.5374, 0.4504], ["O", 0.9448, 0.6951, 0.4945], ["O", 0.3863, 0.3665, 0.4214], ["O", 0.1007, 0.7513, 0.737], ["O", 0.4766, 0.696, 0.9515], ["O", 0.5736, 0.5821, 0.0041], ["O", 0.6914, 0.396, 0.8536], ["O", 0.5324, 0.7974, 0.6442], ["Ta", 0.1001, 0.6401, 0.4928], ["O", 0.71, 0.1693, 0.4453], ["Ge", 0.9975, 0.141, 0.7813], ["Ta", 0.4001, 0.8988, 0.7376], ["Ta", 0.5309, 0.416, 0.8456], ["O", 0.0021, 0.4069, 0.6353], ["O", 0.3476, 0.1204, 0.9162], ["Ta", 0.2432, 0.068, 0.7777], ["O", 0.4822, 0.4469, 0.5659], ["Ge", 0.0981, 0.8231, 0.5794], ["O", 0.6139, 0.146, 0.9811], ["O", 0.38, 0.402, 0.5012], ["O", 0.1904, 0.3386, 0.698], ["O", 0.8892, 0.5361, 0.5823], ["O", 0.0529, 0.6097, 0.6644], ["O", 0.4985, 0.3725, 0.9666], ["Ge", 0.2328, 0.37, 0.5072], ["O", 0.4516, 0.0318, 0.7739], ["Ta", 0.6527, 0.1011, 0.493]]}, "definitions": "The barrier for holes is the channel's valence edge less the insulator's, and that for electrons is the insulator's conduction edge less the channel's. By our own rule, the glass's valence edge passes over one filled level for every 20 anions, which in oxides usually puts it 0.2 to 0.7 eV under the highest, and with nitrogen can put it further. Its conduction edge passes over up to as many empty levels that are spread over fewer than ten atoms.", "run_times": ["r²SCAN and HSE06 on the channel's crystal in our DFT code (8 atoms): 44 s on 16 vCPUs (Intel Xeon).", "melt, quench and vibrations of the glass with PET-MAD, 6 runs (99 atoms): 1,919 to 2,270 s each on 4 vCPUs (AMD EPYC).", "r²SCAN relaxation of the glass in our DFT code, 6 runs (99 atoms): 188 to 647 s each on 16 vCPUs (AMD EPYC, Intel Xeon).", "levels of the glass in our DFT code, once with HSE06 and twice with dielectric-dependent PBE0, 6 runs (99 atoms): 262 to 554 s each on 16 vCPUs (AMD EPYC, Intel Xeon).", "melt and quench of the insulator on the channel with PET-MAD, 10 runs (236 atoms): 739 to 1,341 s each on 16 vCPUs (AMD EPYC, Intel Xeon).", "r²SCAN relaxation of the stack in our DFT code, 10 runs (236 atoms): 302 to 1,204 s each on 16 vCPUs (AMD EPYC, Intel Xeon)."]}